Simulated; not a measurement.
{"formula": "CaYPtGa", "space_group": "Amm2", "property": "optical response and colour of a metal", "method": {"name": "r²SCAN", "program": "dft", "known_error": "In our tests on 21 metals, its reflectance near 633 nm missed the measured one by 4 percentage points in the median, but by 19 to 28 in copper, TiN and AuAl₂, and in an earlier test by 38 in VN."}, "notes": ["The spectrum is that of independent particles, without local fields or spin–orbit coupling. The free electrons' damping isn't calculated, but taken as 0.1 eV. The transitions between bands are smeared by 0.1 eV, and their lifetimes, which would smooth peaks and dips, are left out.", "A reflectance is a flat surface's at normal incidence, and the colour is that of its mirror reflection in daylight. They and ε are means over polarisations. The film is free-standing and has that mean ε, and the sunlight is AM1.5G. The sphere is far smaller than the wavelength, and a value for a range is a mean over photon energy.", "The lowest plasmon is taken as the first energy at which ε₁ rises through zero with an ε₂ under 2, or under 5 if that zero is sharp. The strongest peak of energy loss can lie far higher. Over 8 eV ε₁ often grazes zero, so the plasmon can be many eV wide, and another zero could have counted. Its energy hasn't been tested against measurement."], "structure": {"cell": {"a": 4.102, "b": 4.015, "c": 11.468}, "sites": [["Ca", "2a", 0, 0, 0], ["Y", "2b", 0.5, 0, 0.2907], ["Pt", "2a", 0, 0, 0.7276], ["Ga", "2b", 0.5, 0, 0.5838]], "relaxed_in": "r²SCAN", "starting_structure": "a calculated one from the Alexandria database"}, "values": {"unscreened_plasma_energy_of_free_electrons_eV": 3.36, "least_unscreened_plasma_energy_over_polarisations_eV": 2.98, "polarisation_of_plasmon_and_onset": "along b", "lowest_plasmon_eV": 12.77, "interband_onset_eV": null, "reflectance_percent": {"450 nm": 45, "550 nm": 51, "633 nm": 63, "650 nm": 64}, "permittivity_at_633_nm": {"ε1": -9.2, "ε2": 13}, "interband_ε2": {"0.5 eV": 51, "0.75 eV": 52, "1 eV": 41, "1.25 eV": 35, "1.5 eV": 29, "2 eV": 12, "3 eV": 8.3, "5 eV": 5.0}, "plasmonic_quality_−ε1/ε2_at_633_nm": 0.73, "colour_CIELAB": {"L*": 78, "a*": 4, "b*": 8, "C*": 9}, "sunlight_absorbed_by_an_opaque_piece_percent": 39, "daylight_through_a_10_nm_film_percent": 37, "width_of_hyperbolic_range_eV": 0.0, "absorption_of_a_small_sphere_in_water_um2_per_um3": {"400 to 700 nm": 26, "700 to 1350 nm": 4.7}, "mean_interband_ε2_from_800_to_2500_nm": 42}, "ground_state": {"method": "r²SCAN", "program": "dft", "energy_above_hull_meV_per_atom": 70, "magnetic_order": "none"}, "notes_on_the_results": {"notes": ["The free electrons' plasma energy is 3.36 eV (3.5 along a, 3.6 along b and 3.0 along c). The plasmon is given for light polarised along b, where the crystal conducts best. That polarisation's ε₁ first rises through zero at 2.19 eV, but with an ε₂ of 8.3 that is too damped to count as a plasmon. The lowest zero that is sharp, or has little loss, is the plasmon at 12.77 eV.", "Up to 8 eV, the mean ε₂ of the transitions between bands has a local peak of 7.7 at 4.1 eV. For light polarised along b, the ε₂ of the transitions between bands is already over 1 at 0.3 eV, the lowest energy that is looked at, so no onset is given. A clear window, in which it stays under 1 just above the plasmon, is looked for only where the plasmon lies under 5 eV.", "At 633 nm, by axis, ε is −15 + 21i along a, −4.7 + 8.1i along b and −7.4 + 8.7i along c. Depending on the polarisation, it reflects 71% along a, 55% along b and 63% along c, a contrast of 16 points.", "The absorption of a small sphere of it in water has no strong, clear peak between 0.5 and 5 eV, but rises to 82 μm² per μm³ by 5 eV. The sphere's plasmon needs ε₁ near −3.5 and a small ε₂.", "From 3.05 eV to 4.43 eV, ε₁ is negative for one polarisation and positive for another, and that is the widest of several such stretches. But to count as hyperbolic it has to be larger in size than ε₂ in both, and no such range is 0.05 eV wide. Within that stretch it comes nearest at 3.36 eV, where ε is −4.1 + 5.4i along a, −2.1 + 7.3i along b and 2.6 + 3.4i along c."]}, "run_times": {"this_property": ["r²SCAN single point with independent-particle optics (4 atoms, 648 k-points, 324-point k-mesh for the optics, 70 bands, k·p interpolation between the k-points): 51 s on 4 vCPUs (AMD EPYC)."]}}